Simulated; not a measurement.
{"formula": "Tl4AtCl3", "space_group": "Cmmm", "property": "electric field gradients and quadrupole couplings", "method": {"name": "r²SCAN+rVV10", "program": "dft", "known_error": "In our tests on 74 crystals, 83 quadrupole couplings of various elements lay typically 10% from the measured ones, and within 25% four times in five, though small ones can be far off."}, "notes": ["The gradients are for atoms at rest. Vzz is the tensor's principal value of largest size. A coupling is the size of eQVzz/h, for the isotope's tabulated quadrupole moment Q (Stone, IAEA, INDC(NDS)-0833, 2021). A site's number counts its element's sites in the structure's order.", "Spin–orbit coupling is left out, which can move the gradients at and beside Tl and At. In our tests it moved some heavy elements' by next to nothing, and Bi's in Bi₂Se₃ by over half.", "We haven't compared a gradient at Tl1, Tl2 and At with measurement, so the known error doesn't cover it.", "The remaining notes are on the crystal's structure and ground state.", "Nearly all the compounds of At from which the hull is built are copies of like elements' compounds, so a missing competing phase is likelier than usual.", "Spin–orbit coupling, left out unless a result names it, is strong in At. In our r²SCAN tests it raised four astatides' formation energies by 0.2 eV per At atom, lowered KAtF₄'s by as much, and narrowed the astatides' gaps by up to 0.9 eV.", "Without spin–orbit coupling, the gap in r²SCAN+rVV10 of a halide of Tl or Pb is typically about 10% too narrow.", "With spin–orbit coupling a gap in r²SCAN+rVV10 is usually too narrow, so it needn't be nearer the real one than the gap without."], "caution": "Some of these results are doubtful; see the notes after them.", "values": {"sites": {"Tl1": {"Vzz_1e21_V_per_m2": 8.54, "asymmetry": 0.09}, "Tl2": {"Vzz_1e21_V_per_m2": -8.2, "asymmetry": 0.13}, "At": {"Vzz_1e21_V_per_m2": 4.72, "asymmetry": 0.8}, "Cl1": {"Vzz_1e21_V_per_m2": 0.61, "asymmetry": 0.99, "isotope": "35Cl", "quadrupole_coupling_size_MHz": 1.21, "highest_NQR_line_MHz": 0.697}, "Cl2": {"Vzz_1e21_V_per_m2": -0.96, "asymmetry": 0.57, "Vzz_axis": "at 60° to its shortest bond (to Tl)", "isotope": "35Cl", "quadrupole_coupling_size_MHz": 1.89, "highest_NQR_line_MHz": 0.993}}}, "structure": {"cell": {"a": 9.128, "b": 13.111, "c": 4.695}, "sites": [["Tl", "4g", 0.2251, 0, 0], ["Tl", "4j", 0, 0.2385, 0.5], ["At", "2c", 0.5, 0, 0.5], ["Cl", "2d", 0, 0, 0.5], ["Cl", "4e", 0.25, 0.25, 0]], "relaxed_in": "r²SCAN+rVV10", "starting_structure": "a guess, made by putting other elements into another crystal's structure, with its cell estimated from like compounds, by learned potentials and a fit to DFT's volumes"}, "ground_state": {"method": "r²SCAN+rVV10", "program": "dft", "energy_above_hull_meV_per_atom": 56, "magnetic_order": "none"}, "notes_on_the_results": {"notes": ["By Löwdin's projections, Cl1's p orbital along the axis of Vzz holds 1.79 electrons, and the two across it 1.81 each on average; Cl2's p orbital along the axis of Vzz holds 1.84 electrons, and the two across it 1.82 each on average. These counts move charge from anions to cations, so they compare only between sites with like neighbours, and to about 0.03 electron. In our tests an imbalance of under 0.2 electron followed the gradient poorly.", "Where the asymmetry is near 1, Vzz's sign and axis say little."]}, "run_times": {"this_property": ["r²SCAN+rVV10 single point with electric field gradients (8 atoms, 128 k-points): 19 s on 4 vCPUs (Intel Xeon).", "r²SCAN+rVV10 single point (8 atoms, 128 k-points): 41 s on 4 vCPUs (Intel Xeon).", "Together these used 4.0 vCPU-minutes."]}}